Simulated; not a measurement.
{"formula": "La2MgIr4As3", "space_group": "P-4m2", "property": "Mössbauer parameters", "of": {"nucleus": "193Ir"}, "method": {"name": "r²SCAN", "program": "dft", "known_error": "These runs use's own PAW data, which differ from the ground state's."}, "notes": ["Spin–orbit coupling is left out, which can move the gradients at and beside Ir. In our tests it moved some heavy elements' by next to nothing, and Bi's in Bi₂Se₃ by over half."], "values": {"sites": {"Ir1": {"isomer_shift_mm_per_s": -1.07, "quadrupole_splitting_mm_per_s": -1.31, "Vzz_1e21_V_per_m2": -8.48, "asymmetry": 0, "Vzz_axis": "along c"}, "Ir2": {"isomer_shift_mm_per_s": -1.04, "quadrupole_splitting_mm_per_s": -1.01, "Vzz_1e21_V_per_m2": -6.57, "asymmetry": 0, "Vzz_axis": "along c"}, "Ir3": {"isomer_shift_mm_per_s": 0.44, "quadrupole_splitting_mm_per_s": 5.18, "Vzz_1e21_V_per_m2": 33.6, "asymmetry": 0.01, "Vzz_axis": "at right angles to c"}}, "mean_isomer_shift_mm_per_s": -0.31}, "structure": {"cell": {"a": 4.156, "c": 10.873}, "sites": [["La", "2g", 0, 0.5, 0.252], ["Mg", "1a", 0, 0, 0], ["Ir", "1c", 0.5, 0.5, 0.5], ["Ir", "1d", 0, 0, 0.5], ["Ir", "2g", 0, 0.5, 0.8524], ["As", "1b", 0.5, 0.5, 0], ["As", "2g", 0, 0.5, 0.6304]], "relaxed_in": "r²SCAN", "starting_structure": "a calculated one from the Alexandria database"}, "ground_state": {"method": "r²SCAN", "program": "dft", "energy_above_hull_meV_per_atom": 83, "magnetic_order": "none"}, "notes_on_the_results": {"notes": ["The parameters are for atoms at rest. Velocities are for the γ ray of 73 keV. The splitting has the sign of eQVzz, for the ground level's tabulated quadrupole moment Q of +751 mb (Stone, IAEA, INDC(NDS)-0833, 2021). A site's number counts its element's sites in the structure's order.", "By Löwdin's projections in the DFT code, Ir1's d orbitals hold 8.09 electrons, and dxy + dx²−y² − (dxz + dyz)/2 − dz² is −0.20, with z along the axis of Vzz; Ir2's d orbitals hold 8.07 electrons, and dxy + dx²−y² − (dxz + dyz)/2 − dz² is −0.11, with z along the axis of Vzz; Ir3's d orbitals hold 8.31 electrons, and dxy + dx²−y² − (dxz + dyz)/2 − dz² is −0.09, with z along the axis of Vzz. These counts move charge from anions to cations, so they compare only between sites with like neighbours, and to about 0.03 electron. A positive imbalance makes Vzz more positive, but uneven p orbitals, which aren't counted, often outweigh it.", "The isomer shift is against Ir metal, from the density at the nucleus by a straight line that is fitted to the measured shifts of 7 sites. So few sites make the known error itself unsure, and five of them are complex ions, which we calculated in salts of our own choice."]}, "run_times": {"this_property": ["r²SCAN single point with electric field gradients (10 atoms, 2,000 k-points): 3.1 min on 4 vCPUs (Intel Xeon).", "r²SCAN single point with electric field gradients on a coarser k-mesh as a check (10 atoms, 968 k-points): 1.7 min on 4 vCPUs (Intel Xeon).", "r²SCAN single point (10 atoms, 432 k-points): 39 s on 4 vCPUs (AMD EPYC).", "Together these used 22 vCPU-minutes."]}}